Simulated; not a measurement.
{"film": "amorphous In–Ga oxide (In:Ga = 3:1)", "defect": "two H in an oxygen vacancy", "method": "Plane-wave PAW DFT in VASP 6.6.1, with the potentials In_d, Ga_d_GW, Zn, O and H, at 450 eV, in a periodic amorphous cell of about 72 metal atoms, made self-consistent at the one k-point (¼, ¼, ¼). Each run begins with a rough one in PBEsol, which in a charged cell gives a BRMIX warning, as it starts from neutral atoms. Every run is a single point at a structure that r²SCAN relaxed in our DFT code, in a cell that a learned potential had quenched. A defect's structure is a minimum from a search about one site. It needn't be the lowest there, nor its charge the stable one. The cell has one defect for about 100 O, and a uniform background cancels any charge. Its O are matched to the perfect film's by the least movement, which also names any vacant site, and a distance from the defect is from the nearest of that site and its H. r²SCAN and LAK are meta-GGAs, and HSE06 is a screened hybrid. A quadrupole coupling, as NMR sees it, is C_Q = eQV_zz/h, where V_zz is the largest principal value in size of the electric field gradient at the nucleus, with the atoms at rest and no spin. η is that tensor's asymmetry, from 0 to 1, and near 1 the sign of C_Q means little. Q is 2.85783 for ²H, −25.58 for ¹⁷O, 772 for ¹¹⁵In, 107 for ⁷¹Ga and 122 for ⁶⁷Zn, in mb (Pyykkö, Mol. Phys. 116, 1328, 2018), the last good to 8%. The cores are frozen, so their polarisation is left out. The atoms described are any H, any hydroxyl's O, the nearest metal to any H on metal and, where electrons are trapped, the nearby metal or pair of metals whose spheres gain most s electrons in r²SCAN. Beside an H, those must also match the metals that hold the electrons in our DFT code. If that leaves no O or no metal, the most changed one is added, which is that within 4 Å whose 1s level the defect moves most, up or down. In, Ga and Zn count as bonded to O within 2.65, 2.35 and 2.5 Å, and to H within 2.45, 2.2 and 2.25, and H to O within 1.3.", "film's_making": "The film is modelled by 8 cubic, periodic and stoichiometric cells of 180 atoms, with no surface and no hydrogen of their own. A learned potential cooled each from a melt, at 10 K/ps from 1,900 to 700 K, at no pressure. r²SCAN relaxed the cells to zero pressure, though a cube keeps a shear stress of about 1 GPa, and aged them: it put a vacancy (neutral, and +2) or a proton at each O, or a hydride beside each metal atom, relaxed, undid that and relaxed again, and kept any form that was over 0.04 eV lower with no O–O or metal–metal bond. A wider search can still find lower ones. A sputtered or ALD film isn't made so, and its structure may differ.", "known_errors": "Against PySCF's r²SCAN with all electrons in 11 small molecules, the gradients at In, Ga and Zn were on average 10 to 12% too small with the usual potentials, and 2 to 4% with semicore ones, which free the next s and p shells. With either they were about 4% too small at O, and 3% too large at H. In four cells of amorphous InGaZnO₄, semicore potentials raised In's by 10%, Ga's by 9% and Zn's by 4%. No value here is corrected for that. In five defects' cells with the usual potentials, a cutoff of 600 eV or four k-points moved an element's in r²SCAN by under 1% on average. No larger cell was tried, and no second code has repeated a film.", "lab_check": "Against seven measured couplings of Zn, Ga and O in crystalline oxides and hydroxides, r²SCAN's median miss was 20%, which misses our bar of 15%, LAK's 20% and HSE06's 18%. r²SCAN's were 20 to 26% too small at three Ga, 43% at the one Zn, and up to 17% too large at three O. With semicore potentials, which we tried afterwards, its median miss was 18%. We found none at In or H, or in a film.", "series": "Quadrupole couplings: pairs of H in oxygen vacancies in amorphous In–Ga oxide (In:Ga = 3:1)", "cell": {"name": "cell 4, site 170", "atoms_with_no_defect": "In54 Ga18 O108", "side_Å": 13.26, "film's_density_g/cm³": 6.51}, "charge": "0", "hydrogen_is": "two H on metals", "metals_about_the_vacant_site_in_the_perfect_film": "In3", "atoms_within_4_Å_of_the_defect_or_described_below,_by_their_numbers_in_this_cell,_xyz_in_Å": "the vacant site: -1.86 -1.25 0.46; H 179: 0.00 0.00 0.00; H 180: -2.00 -1.19 0.55; In 42: 1.40 0.49 1.07; In 12: -0.20 -1.96 -0.15; In 23: -2.82 -2.42 1.85; In 20: -3.36 0.14 -0.16; O 160: 0.08 -1.10 -2.04; O 170: -1.06 -3.61 0.74; O 76: -1.85 1.25 -1.21; O 98: 0.79 -1.53 1.90; O 121: -4.56 -1.13 1.09; O 77: 0.05 1.91 1.92; O 166: 1.89 1.88 -0.59; In 3: 2.00 0.19 -1.90; O 114: -3.78 -1.45 -1.57; O 128: -2.38 -0.75 3.32; O 81: 2.80 -0.76 -0.08; In 38: -1.24 2.70 0.29; O 93: -2.78 1.68 1.40; In 27: -1.11 0.41 -3.04; O 117: -3.84 -3.89 0.50; O 102: -1.42 -3.36 3.25; In 0: -1.62 1.29 3.13; O 116: 0.70 1.48 -3.22; In 2: -5.13 -2.62 -0.58; O 151: 1.42 -3.29 -0.65; O 112: -1.64 -3.64 -2.41; In 24: -2.03 -4.92 -0.48; In 19: -0.22 -1.70 3.87; O 92: 2.51 1.13 2.70; In 49: 2.30 -2.86 1.19", "nuclei": [{"nucleus": "²H of atom 179", "is": "an H on metal", "neighbours_(and_how_many_O_each_metal_has)": "In at 1.83 Å (5 O), In at 1.98 Å (4 O); nearest O at 2.32 and 2.54 Å", "C_Q_MHz": {"r²SCAN": 0.042, "LAK": 0.044, "HSE06": 0.044}, "η": {"r²SCAN": 0.51, "LAK": 0.51, "HSE06": 0.52}}, {"nucleus": "²H of atom 180", "is": "an H on metal", "neighbours_(and_how_many_O_each_metal_has)": "In at 1.97 Å (6 O), In at 2.03 Å (5 O), In at 2.08 Å (4 O); nearest O at 2.61 and 2.62 Å", "C_Q_MHz": {"r²SCAN": -0.037, "LAK": -0.038, "HSE06": -0.038}, "η": {"r²SCAN": 0.23, "LAK": 0.23, "HSE06": 0.22}}, {"nucleus": "¹⁷O of atom 170", "is": "the most changed O within 4 Å", "neighbours_(and_how_many_O_each_metal_has)": "In at 2.03 Å (6 O), In at 2.06 Å (4 O), In at 2.39 Å (6 O), In at 2.42 Å (6 O)", "from_the_defect_Å": 2.51, "in_the_perfect_film": "In at 1.99 Å (5 O), In at 2.06 Å (5 O), In at 2.17 Å (6 O)", "moved_from_there_Å": 0.47, "in_the_perfect_film_in_r²SCAN": {"C_Q_MHz": 5.51, "η": 0.19}, "C_Q_MHz": {"r²SCAN": 2.84, "LAK": 2.62, "HSE06": 2.98}, "η": {"r²SCAN": 0.84, "LAK": 0.85, "HSE06": 0.85}}, {"nucleus": "¹¹⁵In of atom 42", "is": "the nearest metal to an H on metal", "neighbours": "O at 2.07, 2.14, 2.20, 2.21 and 2.27 Å; H at 1.83 Å; nearest metal In at 3.04 Å", "from_the_defect_Å": 1.83, "in_the_perfect_film": "O at 2.08, 2.10, 2.11, 2.18 and 2.18 Å; nearest metal In at 3.05 Å", "moved_from_there_Å": 0.07, "in_the_perfect_film_in_r²SCAN": {"C_Q_MHz": 182, "η": 0.45}, "C_Q_MHz": {"r²SCAN": -211, "LAK": -213, "HSE06": -219}, "η": {"r²SCAN": 0.59, "LAK": 0.58, "HSE06": 0.57}}, {"nucleus": "¹¹⁵In of atom 23", "is": "the nearest metal to an H on metal", "neighbours": "O at 2.17, 2.20, 2.23, 2.27, 2.30 and 2.39 Å; H at 1.97 Å; nearest metal In at 3.28 Å", "from_the_defect_Å": 1.97, "in_the_perfect_film": "O at 2.07, 2.18, 2.19, 2.25, 2.26 and 2.27 Å; nearest metal In at 3.24 Å", "moved_from_there_Å": 0.12, "in_the_perfect_film_in_r²SCAN": {"C_Q_MHz": -215, "η": 0.81}, "C_Q_MHz": {"r²SCAN": 76, "LAK": 76, "HSE06": 80}, "η": {"r²SCAN": 0.89, "LAK": 0.89, "HSE06": 0.86}}], "other_atoms_within_4_Å": {"columns": "the atom (and its neighbours), its distance from the defect in Å, C_Q in MHz in the perfect film in r²SCAN, the same here in r²SCAN, LAK and HSE06, and η here in r²SCAN", "rows": ["In 12 (4 O and 2 H, was 5 O) 1.91 404 -276 -275 -289 0.84", "In 20 (5 O and 1 H, was 6 O) 2.03 201 -134 -132 -143 0.87", "O 160 (In4) 2.32 -1.93 -1.94 -1.83 -2.02 0.69", "O 76 (In4) 2.54 3.04 2.85 2.73 2.94 0.41", "O 98 (In4, was In3) 2.56 3.85 -2.28 -2.15 -2.45 0.10", "O 121 (In4) 2.62 -2.95 -2.65 -2.46 -2.83 0.65", "O 77 (In3Ga) 2.71 2.32 2.56 2.48 2.68 0.81", "O 166 (In3) 2.73 -3.49 -2.88 -2.68 -3.12 0.81", "In 3 (6 O) 2.76 166 -196 -194 -208 0.73", "O 114 (In3) 2.78 6.01 6.13 5.63 6.42 0.17", "O 128 (In4) 2.83 3.38 3.69 3.46 3.85 0.23", "O 81 (In4) 2.90 4.56 4.25 3.95 4.49 0.54", "In 38 (6 O) 2.99 174 184 182 193 0.73", "O 93 (In4) 3.09 -1.89 -1.54 -1.39 -1.66 0.84", "In 27 (5 O) 3.26 189 207 204 219 0.72", "O 117 (In4) 3.27 -0.85 -0.89 -0.84 -0.94 0.40", "O 102 (In4) 3.52 -1.07 1.48 1.44 1.51 0.35", "In 0 (6 O) 3.60 159 158 156 166 0.79", "O 116 (In4) 3.62 3.40 3.05 2.85 3.20 0.59", "In 2 (5 O) 3.63 -260 -280 -277 -296 0.15", "O 151 (In2Ga) 3.64 5.80 5.20 4.80 5.47 0.55", "O 112 (In4) 3.74 2.61 -1.71 -1.72 -1.77 0.74", "In 24 (6 O, was 5 O) 3.79 -425 -364 -361 -385 0.57", "In 19 (6 O) 3.80 218 200 200 210 0.81", "O 92 (In2Ga2) 3.86 -3.35 -2.89 -2.80 -2.98 0.94", "In 49 (6 O) 3.86 -148 -162 -161 -169 0.42"]}, "run_times": ["r²SCAN ground state, with core levels and field gradients, in VASP, 2 runs (180 to 181 atoms): 410 to 552 s each on 16 vCPUs (AMD EPYC).", "LAK ground state, with core levels and field gradients, in VASP (181 atoms): 1,115 s on 16 vCPUs (AMD EPYC).", "HSE06 ground state, with core levels and field gradients, in VASP (181 atoms): 3,187 s on 16 vCPUs (Intel Xeon)."]}